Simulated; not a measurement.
{"formula": "Sr5Ca2Zn", "space_group": "Pbam", "property": "electric field gradients and quadrupole couplings", "method": {"name": "r²SCAN", "program": "dft", "known_error": "These runs use the DFT code's usual PAW data, as the ground state did."}, "notes": ["The gradients are for atoms at rest. Vzz is the tensor's principal value of largest size. A coupling is the size of eQVzz/h, for the isotope's tabulated quadrupole moment Q (Stone, IAEA, INDC(NDS)-0833, 2021). A site's number counts its element's sites in the structure's order.", "The gradients are those of the magnetic state, whose order, uneven filling of the orbitals or slight distortion can give a site a gradient or an asymmetry that the structure's symmetry forbids. Where it makes a site's atoms differ, the largest is given. An NQR line leaves out the hyperfine field of that order, which would split it."], "caution": "Some of these results are doubtful; see the notes after them.", "values": {"sites": {"Sr1": {"Vzz_1e21_V_per_m2": -1.65, "asymmetry": 0.77, "isotope": "87Sr", "quadrupole_coupling_size_MHz": 12.1, "highest_NQR_line_MHz": 1.92}, "Sr2": {"Vzz_1e21_V_per_m2": 1.96, "asymmetry": 0.74, "isotope": "87Sr", "quadrupole_coupling_size_MHz": 14.4, "highest_NQR_line_MHz": 2.3}, "Sr3": {"Vzz_1e21_V_per_m2": 2.7, "asymmetry": 0.88, "isotope": "87Sr", "quadrupole_coupling_size_MHz": 19.9, "highest_NQR_line_MHz": 3.1}, "Ca": {"Vzz_1e21_V_per_m2": 0.66, "asymmetry": 0.45, "isotope": "43Ca", "quadrupole_coupling_size_MHz": 0.654, "highest_NQR_line_MHz": 0.137}, "Zn": {"Vzz_1e21_V_per_m2": 0.55, "asymmetry": 0.79, "Vzz_axis": "at 90° to its shortest bond (to Ca)", "isotope": "67Zn", "quadrupole_coupling_size_MHz": 1.64, "highest_NQR_line_MHz": 0.448}}}, "structure": {"cell": {"a": 9.783, "b": 18.616, "c": 4.071}, "sites": [["Sr", "2a", 0, 0, 0], ["Sr", "4g", 0.0072, 0.2253, 0], ["Sr", "4h", 0.1926, 0.3968, 0.5], ["Ca", "4h", 0.1838, 0.6014, 0.5], ["Zn", "2c", 0, 0.5, 0]], "relaxed_in": "r²SCAN", "starting_structure": "a calculated one from the Alexandria database"}, "ground_state": {"method": "r²SCAN", "program": "dft", "energy_above_hull_meV_per_atom": null, "magnetic_order": "antiferromagnetic"}, "notes_on_the_results": {"notes": ["At Sr1, Sr2, Sr3 and Ca, a coarser mesh of k-points may change the gradient by up to a quarter, or by 0.04 × 10²¹ V/m² where it is small.", "Where the asymmetry is near 1, Vzz's sign and axis say little.", "The remaining notes are on the crystal's structure and ground state.", "Only some starts reach its moments, and DFT often gives such a metal moments that the real one lacks, so this one's may not be real.", "We don't give the energy above the hull, which is in doubt."]}, "run_times": {"this_property": ["r²SCAN single point with electric field gradients (16 atoms, 288 k-points, spin-polarised): 7.4 min on 16 vCPUs (Intel Xeon).", "r²SCAN single point with electric field gradients on a coarser k-mesh as a check (16 atoms, 128 k-points, spin-polarised): 3.7 min on 16 vCPUs (Intel Xeon).", "Together these used 3.0 vCPU-hours."]}}